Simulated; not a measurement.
{"formula": "Ca5P8", "space_group": "C2/m", "property": "electronic permittivity and Born charges", "method": {"name": "HSE06 perturbation theory, with the ions held, on the structure from r²SCAN", "program": "dft", "known_error": "In our tests of HSE06 on 19 crystals without moments, the electronic permittivity was typically 2% from the measured one, and at worst 35% too low."}, "notes": ["The indices and the reflectance, at normal incidence, hold well below the gap and above the vibrations, and the polarisability is by Clausius and Mossotti's relation. A single permittivity is a mean over directions, and the single index and the reflectance follow from the mean electronic permittivity. The principal indices are listed lowest first, and the birefringence is their spread.", "Tensors have x along a and y in the plane of a and b, and a Born tensor is that of the atom at its site's listed position, with a row for each direction of the field. An element's sites are numbered in the structure's order.", "The structure's stability wasn't tested in HSE06.", "The remaining notes are on the crystal's structure and ground state.", "The gap in r²SCAN is typically 20 to 30% too narrow, by our tests."], "caution": "Some of these results are doubtful; see the notes after them.", "values": {"electronic_permittivity": 7.83, "refractive_index": 2.8, "principal_refractive_indices": [2.765, 2.812, 2.817], "birefringence": 0.052, "reflectance_below_the_gap": 0.224, "electronic_polarisability_Å3_per_formula_unit": 48.5, "electronic_permittivity_tensor": [[7.93, 0, 0], [0, 7.91, 0], [0, 0, 7.65]], "born_charges_e": [{"site": "Ca1", "mean": 2.47, "tensor": [[3.25, 0, -0.07], [0, 1.24, 0], [0.03, 0, 2.91]]}, {"site": "Ca2", "mean": 2.47, "tensor": [[1.78, 0, 0.09], [0, 2.75, 0], [0.03, 0, 2.88]]}, {"site": "Ca3", "mean": 2.17, "tensor": [[2.4, 0, 0.04], [0, 2.37, 0], [-0.01, 0, 1.74]]}, {"site": "P1", "mean": -2.53, "tensor": [[-3.12, 0, 0.34], [0, -2.15, 0], [0.56, 0, -2.32]]}, {"site": "P2", "mean": 1.79, "tensor": [[2.26, 0, -0.09], [0, 2.15, 0], [-0.03, 0, 0.96]]}, {"site": "P3", "mean": -2.57, "tensor": [[-2.47, 0.47, -0.18], [0.42, -2.87, 0.33], [-0.28, 0.45, -2.36]]}]}, "structure": {"cell": {"a": 6.911, "b": 11.9, "c": 7.487, "beta": 108.19}, "sites": [["Ca", "2a", 0, 0, 0], ["Ca", "4g", 0, 0.3251, 0], ["Ca", "4h", 0, 0.1654, 0.5], ["P", "4i", 0.2784, 0, 0.7422], ["P", "4i", 0.4474, 0, 0.3367], ["P", "8j", 0.2315, 0.3476, 0.7401]], "relaxed_in": "r²SCAN", "starting_structure": "a calculated one from the Materials Project"}, "ground_state": {"method": "r²SCAN", "program": "dft", "energy_above_hull_meV_per_atom": 0, "magnetic_order": "none"}, "notes_on_the_results": {"notes": ["The field's k-mesh was a little too coarse. So the response is corrected by two thirds of the change that r²SCAN shows from that mesh to a converged one, since HSE06's electronic permittivity changed by about that share in our tests. Uncorrected, its mean is 7.60.", "Where the gap without exact exchange is narrow or closed, as it is here, HSE06's electronic permittivity can be far off."]}, "run_times": {"this_property": ["HSE06 single point (13 atoms, 30 k-points): 57 s on 16 vCPUs (AMD EPYC).", "HSE06 DFPT permittivity and Born charges with their ground state (13 atoms, 30 k-points): 13 min on 16 vCPUs (AMD EPYC).", "r²SCAN DFPT permittivity and Born charges with their ground state (13 atoms, 30 k-points): 52 s on 16 vCPUs (AMD EPYC).", "r²SCAN DFPT permittivity and Born charges with their ground state (13 atoms, 84 k-points, 128-point k-mesh for the field's response in a reduced basis): 67 s on one H100 GPU.", "Together these used 3.8 vCPU-hours and 67 s of an H100."]}}